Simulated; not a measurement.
{"series": "Core levels after adsorption of trimethylsilyl compounds, Me3SiX, on Si(100)-(2×1), with one OH and one H on each dimer, and every OH on the same side of the row", "what_changes": "the group X", "about": "These values are gathered from the members' own records, and the series may have further members that aren't given here. A pair of members is compared in the methods that have both. The methods disagree on it if two put it in opposite orders, each by more than any stated margin, and it's otherwise too close to tell if one is within that margin. Signs are counted likewise. A percentage is null where the mean size is within the margin. Agreement between methods doesn't show that they're right.", "quantities": [{"quantity": "Si 2p3/2 binding energy from the clean face's vacuum level, in eV", "methods_and_checks": ["Plane-wave PAW DFT in VASP 6.6.1, as the difference of total energies with and without a core hole, corrected on a surface for the hole's periodic images. Each functional takes the same structure, which r²SCAN+rVV10 in our DFT code relaxed, mostly from a learned potential's proposal. Each element's binding energies are tied to one measured line, so the functionals' agreement on their size shows little, and it's their changes between members that test them. The runs have a frozen core, and on our test molecules r²SCAN's 2p shifts of Al, Si, P and S were on average 6 to 7% larger than all-electron PySCF's, by up to 0.6 eV, and some metals' were off by as large a share or more. A small shift whose initial- and final-state parts nearly cancel can be off by a larger one. A member with unlike atoms of an element gives the sort that its note names. Unless the quantity names an element, that atom can be of another element from one member to the next, as the one that binds comes first. Outside metals each face has its own zero, its vacuum level, so a change of binding energy between faces includes that of their potentials, and spectra wouldn't show it as it stands. Members can differ in their site and coverage, and their own records have the known errors."], "members": [{"member": "SiMe3(OMe)", "note": "2p3/2 of Si in SiMe3(OMe) (which has no bond to the surface), bonded to O and 3 C; its sort is unchecked against measurements", "r²SCAN": 106.21, "HSE06": 106.24, "PBEsol": 106.16}, {"member": "SiMe3(OEt)", "note": "2p3/2 of Si in SiMe3(OEt) (which has no bond to the surface), bonded to O and 3 C; its sort is unchecked against measurements", "r²SCAN": 106.24, "HSE06": 106.27, "PBEsol": 106.19}, {"member": "SiMe3(NMe2)", "note": "2p3/2 of Si in SiMe3(NMe2) (which has no bond to the surface), bonded to N and 3 C; its sort is unchecked against measurements", "r²SCAN": 105.45, "HSE06": 105.47, "PBEsol": 105.41}, {"member": "SiMe3(NHSiMe3)", "note": "2p3/2 of Si in SiMe3(NHSiMe3) (which has no bond to the surface), bonded to N and 3 C; its sort is unchecked against measurements", "r²SCAN": 105.09, "HSE06": 105.1, "PBEsol": 105.04}], "agreement": {"margin": 0.1, "all methods": {"on_each_member's_sign": {"agree": 4, "disagree": 0}, "on_each_pair's_order": {"agree": 5, "disagree": 0, "too_close_to_tell": 1}}, "HSE06 against r²SCAN": {"on_each_member's_sign": {"agree": 4, "disagree": 0}, "on_each_pair's_order": {"agree": 5, "disagree": 0, "too_close_to_tell": 1}, "mean_difference": 0.0225, "mean_absolute_difference_as_percent_of_the_mean_size": 0.0, "mean_absolute_difference_in_changes_between_members_as_percent_of_their_mean_size": 1.7}, "PBEsol against r²SCAN": {"on_each_member's_sign": {"agree": 4, "disagree": 0}, "on_each_pair's_order": {"agree": 5, "disagree": 0, "too_close_to_tell": 1}, "mean_difference": -0.0475, "mean_absolute_difference_as_percent_of_the_mean_size": 0.0, "mean_absolute_difference_in_changes_between_members_as_percent_of_their_mean_size": 0.7}}}, {"quantity": "shift of the named atom's line from the free molecule's, in eV", "methods_and_checks": ["Plane-wave PAW DFT in VASP 6.6.1, as the difference of total energies with and without a core hole, corrected on a surface for the hole's periodic images. Each functional takes the same structure, which r²SCAN+rVV10 in our DFT code relaxed, mostly from a learned potential's proposal. Each element's binding energies are tied to one measured line, so the functionals' agreement on their size shows little, and it's their changes between members that test them. The runs have a frozen core, and on our test molecules r²SCAN's 2p shifts of Al, Si, P and S were on average 6 to 7% larger than all-electron PySCF's, by up to 0.6 eV, and some metals' were off by as large a share or more. A small shift whose initial- and final-state parts nearly cancel can be off by a larger one. A member with unlike atoms of an element gives the sort that its note names. Unless the quantity names an element, that atom can be of another element from one member to the next, as the one that binds comes first. Outside metals each face has its own zero, its vacuum level, so a change of binding energy between faces includes that of their potentials, and spectra wouldn't show it as it stands. Members can differ in their site and coverage, and their own records have the known errors."], "members": [{"member": "SiMe3(OMe)", "note": "2p3/2 of Si in SiMe3(OMe) (which has no bond to the surface), bonded to O and 3 C; counted from free SiMe3(OMe)'s Si bonded to O and 3 C; its sort is unchecked against measurements", "r²SCAN": -0.1, "HSE06": -0.1, "PBEsol": -0.14}, {"member": "SiMe3(OEt)", "note": "2p3/2 of Si in SiMe3(OEt) (which has no bond to the surface), bonded to O and 3 C; counted from free SiMe3(OEt)'s Si bonded to O and 3 C; its sort is unchecked against measurements", "r²SCAN": 0.0, "HSE06": 0.0, "PBEsol": -0.04}, {"member": "SiMe3(NMe2)", "note": "2p3/2 of Si in SiMe3(NMe2) (which has no bond to the surface), bonded to N and 3 C; counted from free SiMe3(NMe2)'s Si bonded to N and 3 C; its sort is unchecked against measurements", "r²SCAN": -0.41, "HSE06": -0.41, "PBEsol": -0.45}, {"member": "SiMe3(NHSiMe3)", "note": "2p3/2 of Si in SiMe3(NHSiMe3) (which has no bond to the surface), bonded to N and 3 C; counted from free SiMe3(NHSiMe3)'s Si bonded to N and 3 C; its sort is unchecked against measurements", "r²SCAN": -0.81, "HSE06": -0.81, "PBEsol": -0.85}], "agreement": {"margin": 0.1, "all methods": {"on_each_member's_sign": {"agree": 2, "disagree": 0, "too_close_to_tell": 2}, "on_each_pair's_order": {"agree": 5, "disagree": 0, "too_close_to_tell": 1}}, "HSE06 against r²SCAN": {"on_each_member's_sign": {"agree": 2, "disagree": 0, "too_close_to_tell": 2}, "on_each_pair's_order": {"agree": 5, "disagree": 0, "too_close_to_tell": 1}, "mean_difference": 0.0, "mean_absolute_difference_as_percent_of_the_mean_size": 0.0, "mean_absolute_difference_in_changes_between_members_as_percent_of_their_mean_size": 0.0}, "PBEsol against r²SCAN": {"on_each_member's_sign": {"agree": 2, "disagree": 0, "too_close_to_tell": 2}, "on_each_pair's_order": {"agree": 5, "disagree": 0, "too_close_to_tell": 1}, "mean_difference": -0.04, "mean_absolute_difference_as_percent_of_the_mean_size": 12.1, "mean_absolute_difference_in_changes_between_members_as_percent_of_their_mean_size": 0.0}}}, {"quantity": "O 1s binding energy from the clean face's vacuum level, in eV", "methods_and_checks": ["Plane-wave PAW DFT in VASP 6.6.1, as the difference of total energies with and without a core hole, corrected on a surface for the hole's periodic images. Each functional takes the same structure, which r²SCAN+rVV10 in our DFT code relaxed, mostly from a learned potential's proposal. Each element's binding energies are tied to one measured line, so the functionals' agreement on their size shows little, and it's their changes between members that test them. The runs have a frozen core, and on our test molecules r²SCAN's 2p shifts of Al, Si, P and S were on average 6 to 7% larger than all-electron PySCF's, by up to 0.6 eV, and some metals' were off by as large a share or more. A small shift whose initial- and final-state parts nearly cancel can be off by a larger one. A member with unlike atoms of an element gives the sort that its note names. Unless the quantity names an element, that atom can be of another element from one member to the next, as the one that binds comes first. Outside metals each face has its own zero, its vacuum level, so a change of binding energy between faces includes that of their potentials, and spectra wouldn't show it as it stands. Members can differ in their site and coverage, and their own records have the known errors."], "members": [{"member": "SiMe3(OMe)", "note": "1s of O in SiMe3(OMe) (which has no bond to the surface), bonded to C and Si; its sort is unchecked against measurements", "r²SCAN": 537.7, "HSE06": 537.67, "PBEsol": 537.79}, {"member": "SiMe3(OEt)", "note": "1s of O in SiMe3(OEt) (which has no bond to the surface), bonded to C and Si; its sort is unchecked against measurements", "r²SCAN": 537.48, "HSE06": 537.46, "PBEsol": 537.57}], "agreement": {"margin": 0.1, "all methods": {"on_each_member's_sign": {"agree": 2, "disagree": 0}, "on_each_pair's_order": {"agree": 1, "disagree": 0}}, "HSE06 against r²SCAN": {"on_each_member's_sign": {"agree": 2, "disagree": 0}, "on_each_pair's_order": {"agree": 1, "disagree": 0}, "mean_difference": -0.025, "mean_absolute_difference_as_percent_of_the_mean_size": 0.0, "mean_absolute_difference_in_changes_between_members_as_percent_of_their_mean_size": 4.5}, "PBEsol against r²SCAN": {"on_each_member's_sign": {"agree": 2, "disagree": 0}, "on_each_pair's_order": {"agree": 1, "disagree": 0}, "mean_difference": 0.09, "mean_absolute_difference_as_percent_of_the_mean_size": 0.0, "mean_absolute_difference_in_changes_between_members_as_percent_of_their_mean_size": 0.0}}}, {"quantity": "C 1s binding energy from the clean face's vacuum level, in eV", "methods_and_checks": ["Plane-wave PAW DFT in VASP 6.6.1, as the difference of total energies with and without a core hole, corrected on a surface for the hole's periodic images. Each functional takes the same structure, which r²SCAN+rVV10 in our DFT code relaxed, mostly from a learned potential's proposal. Each element's binding energies are tied to one measured line, so the functionals' agreement on their size shows little, and it's their changes between members that test them. The runs have a frozen core, and on our test molecules r²SCAN's 2p shifts of Al, Si, P and S were on average 6 to 7% larger than all-electron PySCF's, by up to 0.6 eV, and some metals' were off by as large a share or more. A small shift whose initial- and final-state parts nearly cancel can be off by a larger one. A member with unlike atoms of an element gives the sort that its note names. Unless the quantity names an element, that atom can be of another element from one member to the next, as the one that binds comes first. Outside metals each face has its own zero, its vacuum level, so a change of binding energy between faces includes that of their potentials, and spectra wouldn't show it as it stands. Members can differ in their site and coverage, and their own records have the known errors."], "members": [{"member": "SiMe3(OMe)", "note": "1s of C in SiMe3(OMe) (which has no bond to the surface), bonded to 3 H and Si; its sort is unchecked against measurements", "r²SCAN": 289.48, "HSE06": 289.51, "PBEsol": 289.51}, {"member": "SiMe3(OEt)", "note": "1s of C in SiMe3(OEt) (which has no bond to the surface), bonded to 3 H and Si; its sort is unchecked against measurements", "r²SCAN": 289.51, "HSE06": 289.54, "PBEsol": 289.53}, {"member": "SiMe3(NMe2)", "note": "1s of C in SiMe3(NMe2) (which has no bond to the surface), bonded to 3 H and Si; its sort is unchecked against measurements", "r²SCAN": 289.15, "HSE06": 289.18, "PBEsol": 289.17}, {"member": "SiMe3(NHSiMe3)", "note": "1s of C in SiMe3(NHSiMe3) (which has no bond to the surface), bonded to 3 H and Si; its sort is unchecked against measurements", "r²SCAN": 288.91, "HSE06": 288.93, "PBEsol": 288.93}], "agreement": {"margin": 0.1, "all methods": {"on_each_member's_sign": {"agree": 4, "disagree": 0}, "on_each_pair's_order": {"agree": 5, "disagree": 0, "too_close_to_tell": 1}}, "HSE06 against r²SCAN": {"on_each_member's_sign": {"agree": 4, "disagree": 0}, "on_each_pair's_order": {"agree": 5, "disagree": 0, "too_close_to_tell": 1}, "mean_difference": 0.0275, "mean_absolute_difference_as_percent_of_the_mean_size": 0.0, "mean_absolute_difference_in_changes_between_members_as_percent_of_their_mean_size": 1.4}, "PBEsol against r²SCAN": {"on_each_member's_sign": {"agree": 4, "disagree": 0}, "on_each_pair's_order": {"agree": 5, "disagree": 0, "too_close_to_tell": 1}, "mean_difference": 0.0225, "mean_absolute_difference_as_percent_of_the_mean_size": 0.0, "mean_absolute_difference_in_changes_between_members_as_percent_of_their_mean_size": 1.4}}}, {"quantity": "N 1s binding energy from the clean face's vacuum level, in eV", "methods_and_checks": ["Plane-wave PAW DFT in VASP 6.6.1, as the difference of total energies with and without a core hole, corrected on a surface for the hole's periodic images. Each functional takes the same structure, which r²SCAN+rVV10 in our DFT code relaxed, mostly from a learned potential's proposal. Each element's binding energies are tied to one measured line, so the functionals' agreement on their size shows little, and it's their changes between members that test them. The runs have a frozen core, and on our test molecules r²SCAN's 2p shifts of Al, Si, P and S were on average 6 to 7% larger than all-electron PySCF's, by up to 0.6 eV, and some metals' were off by as large a share or more. A small shift whose initial- and final-state parts nearly cancel can be off by a larger one. A member with unlike atoms of an element gives the sort that its note names. Unless the quantity names an element, that atom can be of another element from one member to the next, as the one that binds comes first. Outside metals each face has its own zero, its vacuum level, so a change of binding energy between faces includes that of their potentials, and spectra wouldn't show it as it stands. Members can differ in their site and coverage, and their own records have the known errors."], "members": [{"member": "SiMe3(NMe2)", "note": "1s of N in SiMe3(NMe2) (which has no bond to the surface), bonded to 2 C and Si; its sort is unchecked against measurements", "r²SCAN": 403.59, "HSE06": 403.64, "PBEsol": 403.72}, {"member": "SiMe3(NHSiMe3)", "note": "1s of N in SiMe3(NHSiMe3) (which has no bond to the surface), bonded to H and 2 Si; its sort is unchecked against measurements", "r²SCAN": 402.37, "HSE06": 402.38, "PBEsol": 402.43}], "agreement": {"margin": 0.1, "all methods": {"on_each_member's_sign": {"agree": 2, "disagree": 0}, "on_each_pair's_order": {"agree": 1, "disagree": 0}}, "HSE06 against r²SCAN": {"on_each_member's_sign": {"agree": 2, "disagree": 0}, "on_each_pair's_order": {"agree": 1, "disagree": 0}, "mean_difference": 0.03, "mean_absolute_difference_as_percent_of_the_mean_size": 0.0, "mean_absolute_difference_in_changes_between_members_as_percent_of_their_mean_size": 3.3}, "PBEsol against r²SCAN": {"on_each_member's_sign": {"agree": 2, "disagree": 0}, "on_each_pair's_order": {"agree": 1, "disagree": 0}, "mean_difference": 0.095, "mean_absolute_difference_as_percent_of_the_mean_size": 0.0, "mean_absolute_difference_in_changes_between_members_as_percent_of_their_mean_size": 5.7}}}]}